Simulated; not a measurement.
{"formula": "MnSnTeO6", "space_group": "P-31c", "property": "phonon spectrum", "method": {"name": "harmonic phonons by finite displacements in r²SCAN+U", "program": "The DFT code for the forces and phonopy 4.13 for the interpolation, with our own scripts for the force constants and sums", "known_error": "In our tests of r²SCAN on magnetic insulators, mostly with a U, the highest optical frequency at Γ, without any longitudinal shift, was typically 1% from the measured one and at worst 35% (17 crystals), and the entropy, which lacks the spins' part, up to 22% too low (4)."}, "notes": ["The force constants are from frozen waves at 4 distinct wavevectors, on a superlattice that is at least 10 Å across.", "The LO–TO splitting is from Born charges and ε∞ found by perturbation theory with PBEsol+U, on the crystal as relaxed in PBEsol+U, with a U of 3.9 eV on Mn, so the longitudinal modes and the highest frequency are less sure than the rest.", "The optical frequencies at Γ are without the shift of the longitudinal modes.", "The sums over the modes are given whether or not the crystal survives to each temperature, and leave out anharmonicity, thermal expansion and the spins' part.", "An instability between the calculated wavevectors could be missed, as could a weak one to a uniform strain.", "The Debye temperature is that of a Debye spectrum with the same mean frequency, and can lie far from the usual one, which rests on the sound waves.", "The dispersion's lines are in the reciprocal axes of the conventional cell, and run from Γ up to the wave that doubles the primitive cell. A point with * is interpolated, which is least sure for the lowest branches, and can make a real mode imaginary. At ζ = 0 the longitudinal modes have their shift for that direction.", "The values leave out spin–orbit coupling.", "The remaining notes are on the crystal's structure and ground state.", "In our tests on oxides of divalent Mn or Ni, the gap in r²SCAN with a U was mostly too narrow, by up to 1.8 eV.", "r²SCAN+U can choose the wrong magnetic order, or give one to a crystal that really has none."], "caution": "The crystal's structure or ground state is in some doubt; see the notes after the results.", "structure": {"cell": {"a": 5.244, "c": 9.256}, "sites": [["Mn", "2b", 0, 0, 0], ["Sn", "2c", "1/3", "2/3", 0.25], ["Te", "2d", "2/3", "1/3", 0.25], ["O", "12i", 0.019, 0.3661, 0.6344]], "relaxed_in": "r²SCAN+U (U = 1.7 eV on Mn)", "starting_structure": "a calculated one from the Alexandria database"}, "values": {"has_imaginary_modes": false, "highest_frequency_cm-1": 698, "optical_frequencies_at_gamma_cm-1": [70, 70, 106, 133, 133, 146, 146, 156, 163, 163, 205, 211, 211, 255, 255, 276, 292, 292, 307, 307, 310, 334, 334, 347, 351, 351, 376, 469, 469, 471, 471, 525, 530, 530, 544, 544, 556, 566, 566, 579, 579, 607, 608, 610, 640, 640, 652, 652, 669, 670, 693], "highest_longitudinal_frequency_at_gamma_cm-1": 698, "frequencies_at_zone_boundary_cm-1": {"A": [46, 46, 46, 46, 80, 80, 128, 128, 155, 155, 155, 155, 213, 213, 232, 232, 232, 232, 288, 288, 299, 299, 299, 299, 344, 344, 344, 344, 365, 365, 471, 471, 471, 471, 537, 537, 537, 537, 562, 562, 572, 572, 572, 572, 610, 610, 647, 647, 647, 647, 669, 669, 690, 690], "M": [76, 89, 96, 96, 110, 126, 139, 140, 142, 153, 155, 170, 188, 206, 215, 223, 232, 233, 254, 258, 275, 281, 284, 305, 310, 336, 345, 356, 386, 408, 486, 487, 491, 501, 502, 517, 534, 534, 571, 580, 581, 592, 593, 597, 611, 619, 627, 628, 645, 660, 670, 670, 680, 687], "L": [85, 85, 93, 93, 116, 116, 145, 145, 150, 150, 154, 154, 197, 197, 216, 216, 233, 233, 260, 260, 278, 278, 292, 292, 322, 322, 352, 352, 398, 398, 486, 486, 494, 494, 512, 512, 539, 539, 568, 568, 581, 581, 600, 600, 622, 622, 626, 626, 649, 649, 675, 675, 679, 679]}, "dispersion_cm-1": {"(ζ, 0, 0)": {"ζ = 0": [0, 0, 0, 70, 70, 106, 133, 133, 145, 146, 156, 163, 179, 205, 211, 213, 255, 255, 276, 292, 307, 307, 308, 310, 334, 347, 351, 351, 359, 376, 469, 469, 471, 480, 525, 530, 544, 544, 556, 566, 566, 579, 579, 607, 608, 610, 631, 640, 640, 652, 669, 670, 693, 698], "ζ = 1/4*": [51, 62, 81, 91, 114, 121, 124, 130, 147, 152, 156, 161, 161, 186, 214, 222, 240, 252, 267, 280, 287, 296, 299, 308, 323, 338, 352, 354, 378, 390, 478, 479, 487, 489, 514, 520, 539, 544, 553, 572, 579, 585, 589, 602, 606, 621, 630, 640, 644, 644, 671, 673, 680, 694], "ζ = 1/2": [76, 89, 96, 96, 110, 126, 139, 140, 142, 153, 155, 170, 188, 206, 215, 223, 232, 233, 254, 258, 275, 281, 284, 305, 310, 336, 345, 356, 386, 408, 486, 487, 491, 501, 502, 517, 534, 534, 571, 580, 581, 592, 593, 597, 611, 619, 627, 628, 645, 660, 670, 670, 680, 687]}, "(ζ, ζ, 0)": {"ζ = 0": [0, 0, 0, 70, 70, 106, 133, 133, 145, 146, 156, 163, 179, 205, 211, 213, 255, 255, 276, 292, 307, 307, 308, 310, 334, 347, 351, 351, 359, 376, 469, 469, 471, 480, 525, 530, 544, 544, 556, 566, 566, 579, 579, 607, 608, 610, 631, 640, 640, 652, 669, 670, 693, 698], "ζ = 1/3*": [92, 92, 114, 114, 115, 120, 134, 134, 146, 149, 162, 162, 198, 198, 211, 211, 213, 238, 267, 267, 274, 274, 288, 300, 323, 323, 339, 339, 392, 411, 480, 490, 496, 496, 516, 516, 530, 536, 570, 570, 591, 591, 596, 610, 610, 612, 625, 625, 659, 659, 669, 672, 679, 679], "ζ = 1/2": [76, 89, 96, 96, 110, 126, 139, 140, 142, 153, 155, 170, 188, 206, 215, 223, 232, 233, 254, 258, 275, 281, 284, 305, 310, 336, 345, 356, 386, 408, 486, 487, 491, 501, 502, 517, 534, 534, 571, 580, 581, 592, 593, 597, 611, 619, 627, 628, 645, 660, 670, 670, 680, 687]}, "(0, 0, ζ)": {"ζ = 0": [0, 0, 0, 70, 70, 106, 133, 135, 145, 145, 163, 163, 205, 211, 211, 211, 255, 255, 276, 292, 292, 307, 307, 310, 334, 334, 347, 351, 351, 376, 469, 469, 471, 471, 530, 530, 544, 544, 556, 566, 566, 567, 579, 579, 608, 610, 640, 640, 652, 652, 669, 670, 676, 693], "ζ = 1/4*": [24, 24, 43, 63, 63, 103, 128, 132, 149, 149, 161, 161, 208, 213, 217, 217, 248, 248, 279, 295, 295, 302, 304, 304, 338, 338, 349, 349, 354, 373, 470, 470, 471, 471, 532, 532, 542, 542, 558, 566, 567, 567, 577, 577, 608, 610, 642, 642, 651, 651, 669, 670, 682, 693], "ζ = 1/2": [46, 46, 46, 46, 80, 80, 128, 128, 155, 155, 155, 155, 213, 213, 232, 232, 232, 232, 288, 288, 299, 299, 299, 299, 344, 344, 344, 344, 365, 365, 471, 471, 471, 471, 537, 537, 537, 537, 562, 562, 572, 572, 572, 572, 610, 610, 647, 647, 647, 647, 669, 669, 690, 690]}}, "density_of_states": {"bin_width_cm-1": 40, "percent_of_modes": [0, 3, 7, 11, 5, 6, 6, 8, 6, 3, 1, 1, 9, 5, 10, 8, 9, 2]}, "mean_frequency_cm-1": 382, "mean_frequency_by_element_cm-1": {"Mn": 160, "Sn": 210, "Te": 257, "O": 468}, "debye_temperature_of_the_mean_frequency_K": 732, "widest_gap_cm-1": 55, "branch_groups": [{"branches": 30, "range_cm-1": [0, 414], "kinetic_energy_percent": {"O": 46, "Mn": 20, "Sn": 18, "Te": 16}}, {"branches": 24, "range_cm-1": [469, 698], "kinetic_energy_percent": {"O": 93}}], "zero_point_energy_meV_per_atom": 71.0, "vibrational_free_energy_meV_per_atom": {"50 K": 71, "100 K": 69, "200 K": 61, "298 K": 46, "600 K": -36, "1000 K": -199}, "vibrational_entropy_J_per_K_mol_atoms": {"50 K": 1.1, "100 K": 4.4, "200 K": 11.6, "298 K": 18.2, "600 K": 32.9, "1000 K": 44.9}, "isochoric_heat_capacity_J_per_K_mol_atoms": {"50 K": 2.6, "100 K": 7.1, "200 K": 14.2, "298 K": 18.4, "600 K": 22.9, "1000 K": 24.2}, "isochoric_specific_heat_at_298_K_J_per_g_K": 0.417, "mean_on_site_force_constant_N_per_m": {"Mn": 92, "Sn": 445, "Te": 741, "O": 233}, "rms_displacement_along_one_axis_at_298_K_Å": {"Mn": 0.084, "Sn": 0.067, "Te": 0.059, "O": 0.079}, "rms_displacement_along_one_axis_at_0_K_Å": {"Mn": 0.046, "Sn": 0.032, "Te": 0.029, "O": 0.053}, "rms_displacement_by_axis_at_298_K_Å": {"Mn": {"c": 0.083, "perpendicular to c": 0.085}, "Sn": {"c": 0.082, "perpendicular to c": 0.058}, "Te": {"c": 0.066, "perpendicular to c": 0.055}, "O": {"c": 0.083, "perpendicular to c": 0.077}}}, "ground_state": {"method": "r²SCAN+U", "program": "dft", "energy_above_hull_meV_per_atom": 49, "magnetic_order": "antiferromagnetic"}, "notes_on_the_results": {"notes": ["The zone's boundary is listed only where a wave doubles the cell. The softest mode there has 34% of its kinetic energy on Te, 32% on Sn and 25% on O, and moves the atoms mostly perpendicular to c.", "The forces are those of its calculated antiferromagnetic order at 0 K.", "The remaining notes are on the crystal's structure and ground state.", "The crystal lies 49 meV per atom above another structure of this formula, one from OQMD in space group P321.", "In rougher runs, whose k-points may differ, another magnetic order lies only 2.6 meV per Mn above the one that is given, and has a gap in r²SCAN+U that is about 0.3 eV narrower."]}, "run_times": {"this_property": ["r²SCAN+U single point, 48 runs (spin-polarised): from 9 s (18 atoms, 144 k-points) to 2.4 min (36 atoms, 72 k-points) on 16 vCPUs, summing to 54 min.", "PBEsol+U single point (18 atoms, 48 k-points, spin-polarised): 19 s on 4 vCPUs (Intel Xeon).", "PBEsol+U single point (18 atoms, 196 k-points, spin-polarised): 26 s on 16 vCPUs (Intel Xeon).", "PBEsol+U relaxation (18 atoms, 48 k-points, spin-polarised, 6 steps): 14 s on 16 vCPUs (Intel Xeon).", "PBEsol+U single point with band energies, 2 runs (18 atoms, 196 k-points, spin-polarised): 7 s (bands at 35 k-points) and 16 s (bands at 73 k-points) on 16 vCPUs (AMD EPYC).", "PBEsol+U DFPT permittivity and Born charges with their ground state (18 atoms, 75 k-points, further k-points of its own for the field's response, spin-polarised): 98 s on 16 vCPUs (Intel Xeon).", "phonopy, phonon spectrum and thermal properties from given force constants (18 atoms): 6 s on 4 vCPUs (AMD EPYC).", "phonopy, phonon density of states from given force constants (18 atoms): 3 s on 4 vCPUs (AMD EPYC).", "phonopy, phonon dispersion from given force constants (18 atoms): 2 s on 4 vCPUs (AMD EPYC).", "Together these used 15 vCPU-hours."]}}